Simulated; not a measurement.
{"title": "Selective deposition: a molecule's loss from a full layer of AcOH [acetic acid] on amorphous SiO₂ with 4.1 OH per nm², by H₂ [hydrogen]", "notation": "A star marks what is bound to the surface. Where an atom or a bond is called the face's, it may be the layer's.", "scope": "Only a few sorts of loss were searched, and “the by-product” is whatever leaves the layer. No other isomer of what leaves was searched.", "series": [{"series": "Selective deposition: a molecule's loss from a layer of AcOH [acetic acid] on each surface, by H₂ [hydrogen]", "what_changes": "the surface"}, {"series": "Selective deposition: a molecule's loss from a layer of each inhibitor on amorphous SiO₂ with 4.1 OH per nm², by H₂ [hydrogen]", "what_changes": "the inhibitor"}, {"series": "Selective deposition: a molecule's loss from a layer of AcOH [acetic acid] on amorphous SiO₂ with 4.1 OH per nm², by each co-reactant", "what_changes": "the co-reactant"}], "method": {"slab": "The slab was cut from a glass that the learned potential PET-MAD-S 1.6 quenched from the melt, and that r²SCAN+rVV10 relaxed to zero stress. Its lower part is held, and the cut bonds there are capped with H or OH. That potential chose which silanols to condense, and annealed the top, and r²SCAN+rVV10 then chose among several forms. It carries a layer of C₂H₃O₂ from AcOH, held by O–Si bonds, in place of some of the face's OH (AcOH + OH* → C₂H₃O₂* + H₂O), with 5 in the cell, or 3.4 per nm². Learned potentials proposed that packing, and it's full by our own criterion. For each sort of loss up to three molecules were tried, from the half that the potential finds better held (or the nearest pairs, for a disulfide), and the easiest is given. A weaker one may go sooner, and the last ones later. For this record DFT relaxed all but the 34 held atoms of the slab's 126 (Si₂₉C₁₀H₂₂O₆₅), in a periodic cell of 12.05 by 12.04 Å at 91° (1.45 nm²) that is 30 Å high.", "dft": "Plane-wave PAW DFT, with a cutoff of 540 eV (around which the plane waves fade out), the Γ point alone, Gaussian smearing of 0.01 eV and a dipole correction. Each gas is one molecule in a box, at the same cutoff. Structures were converged on r²SCAN+rVV10's own forces, to 0.03 eV/Å unless a doubt says otherwise, by our optimiser, in which a learned potential only chooses the next point. Each energy is then a single point with a search for lower electronic states, magnetic ones included. The values in HSE06-D3(BJ), optB88-vdW, rev-vdW-DF2 and ωB97M-V are such single points on r²SCAN+rVV10's structures, and not those methods' own minima or saddles.", "search_for_poses": "The bound state is the lowest unreacted one that the searches for reactions met, so only places near the reacting sites were tried.", "search_for_reactions": "The sorts of reaction were chosen by rule, from the molecule's groups and the face's sites. Each was searched with the potential PET-MAD (PET-MAD-S 1.6, learned from r²SCAN without spin), with D3(BJ) added, from many docked starts at a few sites of each kind, by climbing from half-made bonds and by driving them. DFT followed the likeliest paths of the likeliest sorts, going by their tops and by how firmly their products are held. A product is its own path's, and a lower one may lie at another site. A saddle has a negative curvature in DFT, and was followed down on both sides. No barrier was searched for between the gas, the bound state and a path's own start. A lower path, or another reaction altogether, may exist.", "warnings": "The optimiser's points go through the program's interface for dynamics, which can warn of a trajectory's energy whenever the search jumps to an unrelated structure. A real change of electronic state at a given structure shows against its single point, and is then listed as a doubt.", "states": "All of these are r²SCAN+rVV10's, unless a key names another method. An atom's number is its place in the cell, and a bonded neighbour is any atom within about 1.3 times the sum of the covalent radii, which at a saddle can be a mere contact. Energies count from the surface before the step, with any arriving gas far away. An imaginary wavenumber is from DFT's curvature along a direction that the optimiser's model gave, so its size is a lower limit. A slab's gap and edges are those of the whole thin slab at its k-points, surface states and underside included, so they aren't the material's own. Where a molecule has no bound empty level, its LUMO is a state of its box. The dipole is the whole cell's, and is positive where its positive end is on top. Lists of vibrations hold the other atoms still, and so can give a smaller imaginary one. Positions are those of the molecule and the atoms that hold it, with the vacuum along +z."}, "known_errors": ["This method's transition states missed our check against measurements: r²SCAN+rVV10 put 18 of 19, mostly of small molecules on silicon and metals, lower against the gas than experiments do, and was off by 0.38 eV on average (76% of their mean size, or 3.7 decades in a rate at 250 °C), and rev-vdW-DF2 by 0.30 eV (59%). A second check judged r²SCAN+rVV10's mean errors by pass marks that we fixed beforehand. Its measurements are mostly of small molecules, and its desorptions mostly of weakly bound ones, near 200 K. The 55 free-energy barriers to desorption from metals were 22% off, mostly too high, which passes, but is no better than guessing one value for all (rev-vdW-DF2 was 30% off, mostly too low, and misses). Without Au and Ag r²SCAN+rVV10's error is 32%, which would miss. The 31 on bare oxides and graphite were 18% off, which passes (rev-vdW-DF2 was 29% off, and misses). The 20 prefactors of desorption were 1.5 decades off, mostly too high, which only just passes, but is no better than guessing one value for all. The 16 free-energy barriers to a first reaction on metals were 26% off, mostly too low, which misses (rev-vdW-DF2 was 26% off, mostly too low, and misses). The 14 free-energy barriers to a layer's decomposition on metals were 51% off, mostly too high, which misses, and is no better than guessing one value for all (rev-vdW-DF2 was 50% off, and misses). The worst was four times too high, in a perfect layer that left its fragments no free site, and 3 more layers gave no value. The 10 chances that a precursor reacts at a collision were 4.2 decades off, too high in 8, which misses, and is no better than guessing one value for all (rev-vdW-DF2 was 4.0 decades off, too high in 8, and misses). About half of those references are our estimates from the dose that saturates a face, whereas the calculation is for its best site. The 12 chances that H₂ or CH₄ reacts at a collision with a metal were 1.6 decades off, too high in 12, which passes (rev-vdW-DF2 was 1.0 decades off, too high in 10, and passes). The 43 full layers' densities were 27% off, which misses. On metals the outcome was right for 42 of 43 molecules that react on heating, and 18 of 27 that leave whole, which misses. Another 5 of its slowest cases hadn't ended. No rate was checked for a precursor of Mo, Ru or Hf, on a native oxide, or for any precursor on a layer.", "Outside the rates, energies are electronic ones, extrapolated to no smearing, with no zero-point, thermal or entropy terms and no spin–orbit coupling. They hold for this slab and coverage, and the slab's size wasn't varied for this case.", "The layer is one small, perfect patch, and its neighbours' rearranging adds noise to every energy. A molecule beside a gap, a step or an earlier loss may go much sooner. One that has made further bonds to the face or to its neighbours, which this layer leaves out, may go much later.", "These are calculated steps on ideal slabs, and no forecast of whether or where a film grows, even where the methods agree. A rule that we built on such steps called 22 of 50 published cases of selective deposition rightly (44%), where always saying “no selectivity” gets 25.", "The SiO₂ slab isn't in its lowest form. The values here count from the slab as it was prepared, unless they say otherwise."], "doubts": ["This is one patch of 1.5 nm² of one glass, whose sites differ from each other and from other patches'. It has strained small rings, and hollows about 5 Å deep.", "Some of these results are doubtful; see the notes after them."], "binding": {"value": {"quantity": "adsorption energy, which is negative where it binds. With its sign turned it's the barrier to desorption, if none lies in the way of adsorption", "eV": {"r²SCAN+rVV10": -0.1, "HSE06-D3(BJ)": -0.12, "optB88-vdW": -0.16, "rev-vdW-DF2": -0.11, "ωB97M-V": -0.12}, "agreement": "The slab's 5 methods with dispersion agree on the sign, and span 0.06 eV, about a value near zero."}, "held_by": "no bond or hydrogen bond, going by distances", "shortest_distances_Å": {"its H to the face's O": 2.68}, "states": {"the surface alone": {"bonded_neighbours_Å": {"O77": "Si69 1.60, Si74 1.61", "O116": "C114 1.21"}, "bader_charges_e": {"O77": -1.67, "O116": -1.23}, "gap_eV": {"r²SCAN+rVV10": 5.3, "HSE06-D3(BJ)": 6.62}, "band_edges_from_the_vacuum_eV": {"r²SCAN+rVV10": {"highest_filled": -6.75, "lowest_empty": -1.45}, "HSE06-D3(BJ)": {"highest_filled": -7.69, "lowest_empty": -1.07}}, "dipole_e_Å": -0.04}, "the free molecule": {"bonded_neighbours_Å": {"H127": "H128 0.74", "H128": "H127 0.74"}, "bader_charges_e": {"H127": 0.0, "H128": 0.0}, "homo_lumo_gap_eV": {"r²SCAN+rVV10": 10.91, "HSE06-D3(BJ)": 11.49}}, "the bound molecule": {"bonded_neighbours_Å": {"O77": "Si69 1.60, Si74 1.61", "O116": "C114 1.21", "H127": "H128 0.75", "H128": "H127 0.75"}, "bader_charges_e": {"O77": -1.67, "O116": -1.23, "H127": 0.0, "H128": 0.01, "sum over the atoms from the gas": 0.0}, "gap_eV": {"r²SCAN+rVV10": 5.3, "HSE06-D3(BJ)": 6.64}, "dipole_e_Å": -0.04}}, "vibrations": {"method": "r²SCAN+rVV10, harmonic, with imaginary wavenumbers written as negative", "moving_atoms": "H2", "zero_point_energy_less_the_reactants_eV": 0.06, "wavenumbers_per_cm": [4373, 304, 240, 168, 133, 100]}, "positions_Å": "Si69 5.89 11.37 14.38; Si74 7.15 13.98 14.76; O77 5.95 12.92 14.81; C114 0.44 16.71 16.17; O116 1.40 16.97 15.49; H127 3.27 14.17 15.02; H128 2.96 14.85 15.00"}, "reactions": [{"sort": "the group's replacement by the co-reactant", "equation": "C₂H₃O₂* + H₂ → AcOH + H*", "reacting_bonds": {"where_the_path's_search_began": "at a Si atom bonded to four O, for the second molecule that was tried", "bonds_to_form": ["H128–O95", "H127–Si72"], "bonds_to_break": ["H127–H128", "O94–Si72"]}, "outcome": "One saddle was found on the path.", "values": [{"quantity": "barrier, from the bound molecule to the highest saddle", "eV": {"r²SCAN+rVV10": 1.68, "HSE06-D3(BJ)": 1.72, "optB88-vdW": 1.8, "rev-vdW-DF2": 1.69, "ωB97M-V": 1.88}, "agreement": "The slab's 5 methods with dispersion span 0.20 eV, or 12% of r²SCAN+rVV10's value."}, {"quantity": "energy of the highest saddle, from the reactants apart", "eV": {"r²SCAN+rVV10": 1.58, "HSE06-D3(BJ)": 1.6, "optB88-vdW": 1.64, "rev-vdW-DF2": 1.58, "ωB97M-V": 1.76}, "agreement": "The slab's 5 methods with dispersion agree on the sign, and span 0.18 eV, or 11% of r²SCAN+rVV10's value."}, {"quantity": "reaction energy with all the products on the surface, from the reactants apart", "eV": {"r²SCAN+rVV10": 0.66, "HSE06-D3(BJ)": 0.54, "optB88-vdW": 0.57, "rev-vdW-DF2": 0.6, "ωB97M-V": 0.62}, "agreement": "The slab's 5 methods with dispersion agree on the sign, and span 0.12 eV, or 18% of r²SCAN+rVV10's value."}, {"quantity": "reaction energy with the by-product in the gas, from the reactants apart", "eV": {"r²SCAN+rVV10": 1.15, "HSE06-D3(BJ)": 1.04, "optB88-vdW": 1.22, "rev-vdW-DF2": 1.04, "ωB97M-V": 1.14}, "agreement": "The slab's 5 methods with dispersion agree on the sign, and span 0.18 eV, or 16% of r²SCAN+rVV10's value."}, {"quantity": "desorption energy of the by-product, which includes the surface's relaxation afterwards, with no barrier searched for", "eV": {"r²SCAN+rVV10": 0.49, "HSE06-D3(BJ)": 0.5, "optB88-vdW": 0.66, "rev-vdW-DF2": 0.44, "ωB97M-V": 0.52}, "agreement": "The slab's 5 methods with dispersion agree on the sign, and span 0.22 eV, or 45% of r²SCAN+rVV10's value."}], "states": [{"state": "the path's start", "is": "a minimum", "energy_eV": -0.06, "lengths_Å": {"H128–O95": 2.64, "H127–Si72": 4.61, "H127–H128": 0.74, "O94–Si72": 1.66}}, {"state": "the saddle", "is": "a saddle", "energy_eV": 1.58, "lengths_Å": {"H128–O95": 1.13, "H127–Si72": 1.66, "H127–H128": 1.08, "O94–Si72": 1.81}, "angles_deg": {"H127–H128–O95": 163, "H128–H127–Si72": 118, "O94–Si72–H127": 85}, "imaginary_wavenumber_per_cm": 398, "bonded_neighbours_Å": {"Si72": "O90 1.64, O60 1.66, O70 1.68, O94 1.81, H127 1.66", "O94": "C93 1.28, Si72 1.81", "O95": "H128 1.13, C93 1.27", "H127": "Si72 1.66", "H128": "O95 1.13"}, "bader_charges_e": {"Si72": 3.28, "O94": -1.37, "O95": -1.18, "H127": -0.61, "H128": 0.51}, "gap_eV": {"r²SCAN+rVV10": 4.69, "HSE06-D3(BJ)": 5.82}, "dipole_e_Å": 0.46}, {"state": "the path's end", "is": "a minimum", "energy_eV": 0.66, "lengths_Å": {"H128–O95": 0.97, "H127–Si72": 1.47, "H127–H128": 2.74, "O94–Si72": 3.85}, "bonded_neighbours_Å": {"Si72": "H127 1.47, O60 1.61, O90 1.62, O70 1.65", "O94": "C93 1.21", "O95": "H128 0.97, C93 1.36", "H127": "Si72 1.47", "H128": "O95 0.97"}, "bader_charges_e": {"Si72": 3.23, "O94": -1.23, "O95": -1.15, "H127": -0.71, "H128": 0.59}, "gap_eV": {"r²SCAN+rVV10": 4.77, "HSE06-D3(BJ)": 6.15}, "dipole_e_Å": 0.4}, {"state": "the surface after the step", "is": "a minimum", "lengths_Å": {"H127–Si72": 1.47}, "bonded_neighbours_Å": {"Si72": "H127 1.47, O60 1.62, O90 1.62, O70 1.65", "H127": "Si72 1.47"}, "bader_charges_e": {"Si72": 3.22, "H127": -0.7}, "gap_eV": {"r²SCAN+rVV10": 5.37, "HSE06-D3(BJ)": 6.78}, "band_edges_from_the_vacuum_eV": {"r²SCAN+rVV10": {"highest_filled": -6.61, "lowest_empty": -1.24}, "HSE06-D3(BJ)": {"highest_filled": -7.54, "lowest_empty": -0.75}}, "dipole_e_Å": 0.36}, {"state": "the leaving gas", "is": "a molecule of C₂H₄O₂", "lengths_Å": {"H128–O95": 0.97}, "bonded_neighbours_Å": {"O94": "C93 1.20", "O95": "H128 0.97, C93 1.36", "H128": "O95 0.97"}, "bader_charges_e": {"O94": -1.23, "O95": -1.15, "H128": 0.59}, "homo_lumo_gap_eV": {"r²SCAN+rVV10": 6.05, "HSE06-D3(BJ)": 7.24}}], "vibrations_at_its_top": {"method": "r²SCAN+rVV10, harmonic, with imaginary wavenumbers written as negative", "moving_atoms": "C2H5O3Si", "zero_point_energy_less_the_reactants_eV": 0.16, "wavenumbers_per_cm": [3172, 3105, 3041, 1933, 1753, 1580, 1491, 1444, 1421, 1362, 1311, 1250, 1044, 1033, 963, 948, 865, 805, 656, 623, 595, 571, 507, 475, 363, 287, 218, 131, 106, 93, 75, 29, -366]}, "positions_Å": {"the saddle": "O60 8.11 5.90 13.01; O70 9.60 6.92 14.76; Si72 8.42 5.73 14.63; O90 9.07 4.23 14.62; C92 4.45 5.82 15.74; C93 5.92 5.83 15.90; O94 6.63 5.89 14.85; O95 6.43 5.76 17.06; H96 3.94 5.97 16.68; H97 4.15 4.86 15.32; H98 4.15 6.58 15.01; H127 8.47 5.76 16.28; H128 7.53 5.76 16.82", "the surface after the step": "O60 8.00 5.92 13.02; O70 9.70 6.82 14.89; Si72 8.54 5.70 14.53; O90 9.23 4.23 14.61; H127 7.44 5.89 15.50"}}], "rates": {"about": "Rates are by transition-state theory, from each named method's energies on r²SCAN+rVV10's structures, with a value for each temperature. The spread is the range of the methods' logarithms. rev-vdW-DF2 and optB88-vdW are close kin, so their agreement shows little. Gases are ideal, with their translation, rigid rotation, symmetry number and spin. Calculated vibrations are r²SCAN+rVV10's harmonic ones, of the whole molecule and of the surface's light atoms that it engages. A small imaginary one counts as real, and any under 50 cm⁻¹ is raised to that. Every site is taken to cover 0.2 nm², to match the calculated one, to ignore its neighbours and to trap each molecule that strikes it while it's empty. Desorption follows from that by detailed balance. “At once” marks a constant over kT/h, about 10¹³ s⁻¹, where this theory fails and no spread is given. A reaction's rate is how fast an unreacted site is converted for good, if that were its only reaction. A layer's group that leaves as a molecule counts as lost only once it's in the gas. The rate includes the wait for a molecule, so it can't exceed the collisions, and methods that all reach that limit may still differ on the barrier. Tunnelling, other conformers and a weakly bound molecule's free gliding are left out, so the spread isn't the whole error. These are single steps on an ideal face, and not rates of growth.", "celsius": [150, 250, 350, 450], "gas_pressure_Pa": 10, "log10_collisions_with_a_site_per_second": [5.3, 5.2, 5.2, 5.1], "the_whole_molecule": {"vibrations": "calculated", "entropy_of_adsorption_J_per_mol_K_at_250_C_and_1_bar": -74, "desorption": {"log10_prefactor_per_second_at_250_C": 12.9, "arrhenius_activation_energy_eV_at_250_C": {"r²SCAN+rVV10": 0.0, "rev-vdW-DF2": 0.02, "optB88-vdW": 0.06, "HSE06-D3(BJ)": 0.03, "ωB97M-V": 0.02}, "log10_rate_constant_per_second": {"r²SCAN+rVV10": [12.8, 12.8, 12.8, 12.8], "rev-vdW-DF2": [12.6, 12.7, 12.7, 12.7], "optB88-vdW": [12.1, 12.3, 12.3, 12.4], "HSE06-D3(BJ)": [12.5, 12.6, 12.6, 12.6], "ωB97M-V": [12.6, 12.6, 12.7, 12.7], "spread": [0.7, 0.5, 0.5, 0.4]}}, "log10_share_of_sites_taken_if_it_did_not_react": {"r²SCAN+rVV10": [-7.5, -7.6, -7.6, -7.7], "rev-vdW-DF2": [-7.4, -7.5, -7.5, -7.6], "optB88-vdW": [-6.8, -7.0, -7.2, -7.2], "HSE06-D3(BJ)": [-7.3, -7.4, -7.5, -7.5], "ωB97M-V": [-7.3, -7.4, -7.5, -7.5], "spread": [0.7, 0.6, 0.4, 0.5]}}, "reactions": [{"equation": "C₂H₃O₂* + H₂ → AcOH + H*", "vibrations": "calculated", "over_its_transition_state_from_the_bound_molecule": {"log10_prefactor_per_second_at_250_C": 10.0, "arrhenius_activation_energy_eV_at_250_C": {"r²SCAN+rVV10": 1.68, "rev-vdW-DF2": 1.69, "optB88-vdW": 1.8, "HSE06-D3(BJ)": 1.72, "ωB97M-V": 1.88}, "log10_rate_constant_per_second": {"r²SCAN+rVV10": [-10.1, -6.2, -3.6, -1.8], "rev-vdW-DF2": [-10.2, -6.3, -3.7, -1.8], "optB88-vdW": [-11.5, -7.4, -4.6, -2.6], "HSE06-D3(BJ)": [-10.5, -6.6, -3.9, -2.0], "ωB97M-V": [-12.4, -8.1, -5.2, -3.1], "spread": [2.3, 1.9, 1.6, 1.3]}}, "log10_reverse_rate_constant_per_second": {"r²SCAN+rVV10": [1.8, 3.6, 4.9, 5.8], "rev-vdW-DF2": [1.2, 3.2, 4.5, 5.5], "optB88-vdW": [0.0, 2.2, 3.7, 4.7], "HSE06-D3(BJ)": [0.2, 2.4, 3.8, 4.9], "ωB97M-V": [-0.8, 1.5, 3.1, 4.3], "spread": [2.6, 2.1, 1.8, 1.5]}, "desorption_of_its_by_product": {"log10_prefactor_per_second_at_250_C": 16.2, "arrhenius_activation_energy_eV_at_250_C": {"r²SCAN+rVV10": 0.38, "optB88-vdW": 0.55, "HSE06-D3(BJ)": 0.39, "ωB97M-V": 0.41}, "log10_rate_constant_per_second": {"r²SCAN+rVV10": [11.7, 12.5, "at once", "at once"], "rev-vdW-DF2": [12.3, "at once", "at once", "at once"], "optB88-vdW": [9.7, 11.0, 11.8, 12.4], "HSE06-D3(BJ)": [11.6, 12.5, 13.1, "at once"], "ωB97M-V": [11.3, 12.2, 12.9, "at once"], "spread": [2.6, null, null, null]}}, "log10_chance_that_a_colliding_molecule_reacts_before_it_leaves": {"r²SCAN+rVV10": [-22.9, -19.0, -16.4, -14.6], "rev-vdW-DF2": [-22.8, -19.0, -16.4, -14.5], "optB88-vdW": [-23.6, -19.6, -16.9, -15.0], "HSE06-D3(BJ)": [-23.1, -19.2, -16.6, -14.7], "ωB97M-V": [-25.0, -20.8, -17.9, -15.8], "spread": [2.2, 1.8, 1.5, 1.3]}, "log10_rate_per_site_per_second": {"r²SCAN+rVV10": [-17.6, -13.8, -11.3, -9.4], "rev-vdW-DF2": [-17.5, -13.8, -11.2, -9.4], "optB88-vdW": [-18.3, -14.4, -11.8, -9.8], "HSE06-D3(BJ)": [-17.8, -14.0, -11.4, -9.5], "ωB97M-V": [-19.7, -15.5, -12.7, -10.7], "spread": [2.2, 1.7, 1.5, 1.3]}}]}, "notes_on_the_results": {"doubts": ["The layer is crowded, in that its weakest molecule gains 0.3 eV less than a lone one in r²SCAN+rVV10. Any one molecule's loss can relieve that, so a fast loss may only thin the layer."]}, "run_times": ["r²SCAN+rVV10 relaxation, with the learned potential PET-MAD choosing the steps, 5 runs (120 to 128 atoms): 54 to 130 s each on 16 vCPUs (AMD EPYC).", "r²SCAN+rVV10 single point, with a search for lower electronic states, 8 runs (120 to 128 atoms): 61 to 86 s each on 16 vCPUs (AMD EPYC, Intel Xeon).", "r²SCAN+rVV10 relaxation of a molecule in the DFT code, with the learned potential PET-MAD choosing the steps, 2 runs (2 to 8 atoms): 13 to 31 s each on 8 vCPUs (AMD EPYC, Intel Xeon).", "r²SCAN+rVV10 single point of a molecule in the DFT code, with a search for lower electronic states, 2 runs (2 to 8 atoms): 18 to 36 s each on 8 vCPUs (AMD EPYC, Intel Xeon).", "search for the step's paths with the learned potential PET-MAD and D3(BJ) (128 atoms): 2,042 s on 32 vCPUs (Intel Xeon).", "r²SCAN+rVV10 search for saddles and their ends in the DFT code, with the learned potential PET-MAD choosing the steps (128 atoms): 648 s on 16 vCPUs (AMD EPYC).", "anneals by molecular dynamics, and relaxations with a learned potential, and not DFT (120 atoms): 48 s on one shared H100.", "rev-vdW-DF2 single point of a molecule in the DFT code, with a search for lower electronic states, 2 runs (2 to 8 atoms): 10 to 33 s each on 8 vCPUs (AMD EPYC, Intel Xeon).", "optB88-vdW single point of a molecule in the DFT code, with a search for lower electronic states, 2 runs (2 to 8 atoms): 10 to 23 s each on 8 vCPUs (AMD EPYC).", "HSE06-D3(BJ) single point of a molecule in the DFT code, with a search for lower electronic states, 2 runs (2 to 8 atoms): 9 to 27 s each on 8 vCPUs (AMD EPYC, Intel Xeon).", "ωB97M-V single point of a molecule in the DFT code, with a search for lower electronic states, 2 runs (2 to 8 atoms): 25 to 126 s each on 8 vCPUs (AMD EPYC, Intel Xeon).", "rev-vdW-DF2 single point, with a search for lower electronic states (126 atoms): 63 s on 16 vCPUs (AMD EPYC).", "optB88-vdW single point, with a search for lower electronic states (126 atoms): 57 s on 16 vCPUs (AMD EPYC).", "HSE06-D3(BJ) single point, with a search for lower electronic states (126 atoms): 15 s on one H200.", "ωB97M-V single point, with a search for lower electronic states (126 atoms): 29 s on one H100.", "rev-vdW-DF2 single points on 4 structures in the DFT code, with a search for lower electronic states (128 atoms): 219 s on 16 vCPUs (AMD EPYC).", "optB88-vdW single points on 4 structures in the DFT code, with a search for lower electronic states (128 atoms): 230 s on 16 vCPUs (AMD EPYC).", "HSE06-D3(BJ) single points on 4 structures in the DFT code, with a search for lower electronic states (128 atoms): 48 s on one H200.", "ωB97M-V single points on 4 structures in the DFT code, with a search for lower electronic states (128 atoms): 103 s on one H100.", "r²SCAN+rVV10 force constants by finite differences in the DFT code, 6 runs (120 to 128 atoms): 123 to 733 s each on 16 vCPUs (AMD EPYC).", "r²SCAN+rVV10 force constants by finite differences in the DFT code, 2 runs (2 to 8 atoms): 25 to 265 s each on 8 vCPUs (AMD EPYC)."]}